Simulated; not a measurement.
{"defect": "a vacancy of O", "passivant": "NH", "place": "0.4 Å into the amorphous SiO₂ from interface 1, amorphous InGaZnO₄ under amorphous SiO₂", "stack": "amorphous SiO₂ on amorphous InGaZnO₄ (model 2)", "series": ["the passivants of one O vacancy (at O241, a vacancy of O) in a stack of amorphous SiO₂ on amorphous InGaZnO₄ (model 2), by the passivant", "NH at the O vacancy of amorphous SiO₂ in a stack of amorphous SiO₂ on amorphous InGaZnO₄ (model 2), by its depth at interface 1, amorphous InGaZnO₄ under amorphous SiO₂"], "model": "The clean cell has 245 atoms and is 11.0 × 11.0 Å in the plane. It repeats 14 Å of amorphous InGaZnO₄ and 13 Å of amorphous SiO₂, with no vacuum. The periodic stack has 14 Å of amorphous InGaZnO₄ and 13 Å of amorphous SiO₂, with two abrupt interfaces and no hydrogen. Both glasses were melted and quenched together, with walls to keep their cations from mixing, on the learned potential NEP89, and then annealed on the learned potential PET-MAD, while a restraint kept the layers from polarising along the normal. This one was chosen from 8 that r²SCAN relaxed, by their energies, gaps, built-in fields and odd coordinations. r²SCAN aged it by keeping whichever of 280 local disturbances lowered it, and relaxed its atoms and its period at a fixed area. It is one model of many possible local structures.", "method": "Plane-wave PAW DFT in our DFT code, with waves that fade out about a cutoff of 510 eV and end at 561, the one k-point (¼, ¼, ¼) and 0.01 eV of Gaussian smearing. The meta-GGA r²SCAN and the screened hybrid HSE06 each relaxed all the atoms, at a fixed lattice. The learned potential PET-MAD, which knows no charge, relaxed 46 starts of the bare defect and 84 with the passivant, and proposed their forms. Rough neutral single points, and then the relaxed states' orbitals, suggested which charges could be stable with the Fermi level between about -1.4 and 4.2 eV on HSE06's scale below. No charge past ±4 was tried, nor past ±2 in a cell that differs from the clean one only by an O atom or an added H. This case is an exception, as its search went on to +6. r²SCAN relaxed the likeliest forms, and any that were built by rule, with the charge +2, +1, 0, −1 or −2 when bare and +6, +3, +2, +1 or 0 with the passivant. In each charge that the bare defect or the passivated one held, it also relaxed any new form among the lowest two that another learned potential found from those forms and 32 or more distortions. For the bare and the passivated defect that search had two rounds, whose starts and forms are counted together, repeats included. The second had more and other distortions, and handed up to twice as many forms to r²SCAN. There were also starts with the guest bonded to nearby O atoms, as nitrite, sulfite or selenite, and with any H of its own as a proton beside it. HSE06 relaxed the lowest of them, and further starts. Each charge's lowest state was then solved again with a free spin and a search for lower electronic states. A charge counts only if it stays at the defect, and its periodic images are removed by this study's own solution of Komsa and Pasquarello's model for layered dielectrics. The single points are only of the charges that HSE06 holds. So small a cell can't show a shallow level. A layer's band edges are calculated apart, in the same functional on a k-mesh, and lined up by the potential at its inner atoms. They are the bulk material's, and lack a thin layer's confinement, though a monolayer's are those of the lone sheet. A crystal's have r²SCAN's shift from spin–orbit coupling, which nothing else has, and a glass's lie in the tails of its bands. No energy has vibrations or temperature.", "known_errors": "Against 10 measured activation energies of H₂'s reaction with dangling bonds and of the H's loss, with zero-point terms, HSE06 was 0.35 eV off on average (16% of their size). That missed our marks, but beat predicting no change between like cases. The others' mean misses were: HISS 0.36 eV (17%), r²SCAN 0.39 eV (18%). At the Si and Ge of a channel, its barriers counted from H₂ in the gas were on average 0.33 eV too low (21%), and its energies to free an H atom 0.48 eV too high (18%). Some of the measured barriers count from H₂ dissolved in the oxide, which could move that first error by 0.1 eV (6%) either way. Those are all in Si, SiGe, SiC or SiO₂, and no other material's, passivant's or step's energy was checked. r²SCAN's anharmonic X–H stretches were on average 2.6% from 12 measured ones, some of them on free surfaces. That failed our check, as it did no better between like cases than predicting no change. Against 10 measured levels of dangling bonds at Si and SiC under SiO₂, HSE06 was 0.58 eV off on average (28% of the gap). That failed our check, as it did no better between like cases than predicting no change. On Si its +1/0 levels were on average 0.31 eV too low (28%), and its 0/−1 levels 0.13 eV too high (12%). On SiC those of a C adatom over a second-layer C, which may not be the measured centre, were 2.01 eV too high (62%). Against 46 measured levels of main-group defects in bulk crystals, placed in the middle of such stacks' channels, HSE06 gave a value for 43, and was 0.13 eV off on average (7% of the gap). That missed our marks, but beat predicting no change between like cases. Against 24 measured levels of transition metals placed likewise, HSE06 was 0.18 eV off on average (13% of the gap). That passed our check. Against 9 measured levels in insulators, which are less surely assigned, HSE06 gave a value for 7, and was 0.54 eV off on average (8% of the insulator's calculated gap), mostly too low. That missed our marks, but beat predicting no change between like cases. Against 36 measured valence offsets at insulators, HSE06 was 0.73 eV off on average (36% of their size), mostly too low. That missed our marks, but beat predicting no change between like cases. HSE06's isotropic hyperfine couplings were a median of 22% from 9 measured ones. That missed our marks, but beat predicting no change between like cases. This stack's HSE06 barrier for holes from amorphous InGaZnO₄ into amorphous SiO₂, as a mean over its interfaces, is 0.48 eV (30%) under one laboratory's measurement. A 4×4 k-mesh moved r²SCAN's formation energies of seven defects by up to 0.03 eV (about 1%) in a stack on Si that is 12 Å wide, and a Si vacancy's by 0.18 eV (about 5%) in one of 11 Å. The search for forms had one round unless the method says two, and it can miss a lower one, above all in a glass. After one round, a harder search put some charge over 0.1 eV lower in r²SCAN in 18 of 70 random defects, by 0.55 eV on average (19% of those formation energies) and up to 1.3. After two, a third round did so in 8 of 50 others, by 0.47 eV on average (23% of those formation energies) and up to 1.0. A state with fewer than two unpaired electrons had our DFT code's light search for lower electronic states, and its standard one lowered none of 180 such states. In 139 defects, VASP's r²SCAN levels on the same structures differed by 0.02 eV on average (0.8% of the first layer's HSE06 gap). In 73 cases drawn at random, a wider search from another seed found a passivated form over 0.1 eV lower in r²SCAN for 21, by up to 3.44 eV (74% of its binding energy). In 69 cases, VASP's r²SCAN binding energy on the same structures differed by 0.03 eV on average (0.5%).", "notes": ["In HSE06's charge +2 the group has come apart, as H247 has left it.", "Bare: In HSE06 these atoms have left their sites in the clean stack, by up to 2.8 Å: in charge +2, +1 and 0, In28. The energies and levels of such a charge include that rearrangement.", "Bare: In HSE06's charge +2 the stack has rebonded well beyond the defect, and an atom over 5 Å away has moved by over 1 Å. Its energy and levels include that rearrangement.", "Bare: The defect may have further levels in its own layer's wider gap, since a charge whose orbital lies in the bands of amorphous InGaZnO₄ can't be kept on it here.", "With the passivant: The defect may have further levels in its own layer's wider gap, since a charge whose orbital lies in the bands of amorphous InGaZnO₄ can't be kept on it here."], "conventions": "Edges, levels and orbitals count from each functional's own valence edge of amorphous InGaZnO₄, where that layer comes nearest to the bare defect. A built-in field makes that edge vary with depth, which moves any energy that changes the charge. A binding energy is what it takes to remove the passivant, and a reaction energy is negative where passivation gives energy off. An energy at an edge or at mid-gap has the Fermi level there in amorphous InGaZnO₄, and each defect in its lowest held charge. Atoms keep their numbers in the clean stack, added ones follow those, and z runs across the layers. Each near atom is at its periodic image nearest the defect, so a bond may cross the cell's edge. An IAO charge is an atom's charge in our DFT code's intrinsic atomic orbitals.", "band_edges_eV": {"HSE06": {"amorphous InGaZnO₄": {"valence": 0.0, "conduction": 2.62}, "amorphous SiO₂": {"valence": -1.45, "conduction": 6.02}}, "HISS": {"amorphous InGaZnO₄": {"valence": 0.0, "conduction": 3.55}, "amorphous SiO₂": {"valence": -1.61, "conduction": 6.93}}, "TASK": {"amorphous InGaZnO₄": {"valence": 0.0, "conduction": 2.47}, "amorphous SiO₂": {"valence": -1.68, "conduction": 6.82}}, "r²SCAN": {"amorphous InGaZnO₄": {"valence": 0.0, "conduction": 1.51}, "amorphous SiO₂": {"valence": -1.43, "conduction": 4.93}}}, "binding_energy_eV": {"against a free NH radical": {"with both in charge 0": {"HSE06": 4.86, "HISS": 5.01, "r²SCAN": 5.0}, "at mid-gap": {"HSE06": 4.39, "HISS": 4.34, "r²SCAN": 5.0}, "at the conduction edge": {"HSE06": 4.86, "HISS": 5.01, "r²SCAN": 5.0}}}, "effect on the gap of amorphous InGaZnO₄": {"bare, it has a deep level in the gap; with the passivant, it has a deep level in the gap": ["HSE06", "HISS"], "bare, it has a deep level in the gap; with the passivant, it is neutral across the gap": ["TASK", "r²SCAN"]}, "lowest_held_charges_as_the_Fermi_level_rises_through_that_gap": {"bare": {"HSE06": ["+2", "0"], "HISS": ["+2", "0"], "TASK": ["+2", "0"], "r²SCAN": ["+2", "0"]}, "passivated": {"HSE06": ["+2", "0"], "HISS": ["+2", "0"], "TASK": ["0"], "r²SCAN": ["0"]}}, "charge_transition_levels_eV": {"bare": {"+2/+1, which are never the lowest together in HSE06": {"HSE06": 1.72, "HISS": 2.26, "TASK": 1.0, "r²SCAN": 0.85}, "+2/0": {"HSE06": 1.55, "HISS": 2.11, "TASK": 0.81, "r²SCAN": 0.74}, "+1/0, which are never the lowest together in HSE06": {"HSE06": 1.39, "HISS": 1.96, "TASK": 0.63, "r²SCAN": 0.63}}, "passivated": {"+2/0": {"HSE06": 0.74, "HISS": 1.09, "TASK": -0.29, "r²SCAN": -0.11}}}, "agreement_of_the_functionals": {"spread_of_the_binding_energy_at_mid-gap": "0.66 eV, or 15% of HSE06's binding energy", "all_give_the_reaction_with_the_elements_one_sign": true}, "bare_at_mid-gap_in_HSE06": [{"charge": "+2", "net_spin_moment_mu_B": 0, "atoms": [{"atom": "Si144", "bonds_angstrom": {"O195": 1.543, "O243": 1.553, "O184": 1.556}, "bond_angles_degrees": [118.5, 119.8, 120.9], "iao_charge": 1.9, "iao_charge_in_the_clean_stack": 1.8}, {"atom": "In28", "bonds_angstrom": {"O120": 2.096, "O180": 2.138, "O134": 2.162, "O76": 2.192, "O204": 2.276, "O233": 2.279}, "iao_charge": 1.28, "iao_charge_in_the_clean_stack": 1.3}, {"atom": "In33", "bonds_angstrom": {"O106": 2.034, "O122": 2.064, "O78": 2.105, "O79": 2.126, "O186": 2.344}, "iao_charge": 1.28, "iao_charge_in_the_clean_stack": 1.25}, {"atom": "O113", "bonds_angstrom": {"Ga6": 1.819, "Ga17": 1.839, "Zn58": 1.991}, "bond_angles_degrees": [96.8, 126.1, 134.9], "iao_charge": -0.94, "iao_charge_in_the_clean_stack": -0.85}, {"atom": "O207", "bonds_angstrom": {"Si153": 1.602, "Si168": 1.634}, "bond_angles_degrees": [135.4], "iao_charge_in_the_clean_stack": -0.87}, {"atom": "In34", "bonds_angstrom": {"O98": 2.003, "O78": 2.111, "O222": 2.131, "O183": 2.194, "O82": 2.205}, "iao_charge": 1.27, "iao_charge_in_the_clean_stack": 1.29}, {"atom": "O192", "bonds_angstrom": {"Si158": 1.606, "In36": 2.147, "In23": 2.326}, "bond_angles_degrees": [95.6, 99.8, 105.7], "iao_charge": -0.88, "iao_charge_in_the_clean_stack": -0.91}, {"atom": "Zn56", "bonds_angstrom": {"O76": 1.949, "O131": 1.963, "O86": 1.982, "O77": 2.113}, "bond_angles_degrees": [85.0, 85.6, 93.6, 113.3, 129.1, 135.5], "iao_charge": 1.53, "iao_charge_in_the_clean_stack": 1.52}], "distances_across_the_defect_angstrom": {"Si144–In33": 4.05, "In28–In33": 5.41, "Si144–In28": 5.48}, "new_bonds_angstrom": {"In28–O76": 2.19, "In28–O134": 2.16, "In28–O204": 2.28, "In28–O233": 2.28, "In36–O192": 2.15, "In40–O80": 2.44, "Zn56–O77": 2.11, "Zn59–O89": 2.1, "Zn59–O131": 2.05}, "broken_bonds_angstrom": {"In28–O113": 3.43, "In28–O207": 3.69, "In34–O192": 3.38, "Zn56–O233": 3.35, "Zn59–O86": 3.15, "Zn59–O109": 2.78}, "largest_move_of_a_host_atom_angstrom": {"within 5 Å": 2.84, "beyond": 1.07}, "localised_orbitals": [{"eV": 4.19, "spin": "both", "filling": 0.0, "share_on_the_near_atoms": 0.69, "largest_shares": {"Si144": 0.32, "O243": 0.07, "O184": 0.07, "O195": 0.06}}], "included_correction_for_periodic_images_eV": 0.41}], "passivated_in_HSE06": [{"charge": "+2", "net_spin_moment_mu_B": 0, "atoms": [{"atom": "N246", "bonds_angstrom": {"O78": 1.474, "Si144": 1.764, "In33": 2.143, "In28": 2.207}, "bond_angles_degrees": [80.9, 104.9, 111.8, 114.0, 121.5, 121.8], "iao_charge": -0.59}, {"atom": "H247", "bonds_angstrom": {"O76": 0.969}, "iao_charge": 0.39}, {"atom": "Ga17", "bonds_angstrom": {"O202": 1.907, "O183": 1.913, "O113": 1.944, "O191": 2.042, "O215": 2.134}, "iao_charge": 1.09, "iao_charge_in_the_clean_stack": 1.08}, {"atom": "O78", "bonds_angstrom": {"N246": 1.474, "In34": 2.26}, "bond_angles_degrees": [129.3], "iao_charge_in_the_clean_stack": -0.81}, {"atom": "Zn44", "bonds_angstrom": {"O224": 1.831, "O106": 1.86, "O126": 2.116, "O234": 2.18}, "bond_angles_degrees": [86.7, 92.1, 97.3, 100.5, 127.1, 139.2], "iao_charge": 1.53, "iao_charge_in_the_clean_stack": 1.53}, {"atom": "O186", "bonds_angstrom": {"Si157": 1.63, "In33": 2.05, "Zn56": 2.272}, "bond_angles_degrees": [92.3, 118.8, 144.5], "iao_charge": -0.97, "iao_charge_in_the_clean_stack": -1.03}, {"atom": "Zn48", "bonds_angstrom": {"O89": 1.899, "O111": 1.948, "O107": 1.99, "O126": 2.149}, "bond_angles_degrees": [74.3, 101.8, 102.8, 104.2, 133.4, 145.4], "iao_charge": 1.53}, {"atom": "O105", "bonds_angstrom": {"In32": 2.04, "In30": 2.113, "In27": 2.138}, "bond_angles_degrees": [94.6, 100.3, 142.4], "iao_charge": -0.86}], "new_bonds_angstrom": {"Ga17–O215": 2.13, "In28–N246": 2.21, "In32–O222": 2.22, "In33–N246": 2.14, "Zn44–O126": 2.12, "Zn56–O186": 2.27, "O76–H247": 0.97, "O78–N246": 1.47, "Si144–N246": 1.76}, "broken_bonds_angstrom": {"Ga17–O78": 2.5, "Zn44–O186": 3.55, "Zn48–O105": 3.45}, "largest_move_of_a_host_atom_angstrom": {"within 5 Å": 1.39, "beyond": 0.96}, "localised_orbitals": [{"eV": -0.54, "spin": "both", "filling": 1.0, "share_on_the_near_atoms": 0.78, "largest_shares": {"O78": 0.38, "N246": 0.25, "O183": 0.07}}], "included_correction_for_periodic_images_eV": 0.15}, {"charge": "0", "net_spin_moment_mu_B": 0, "atoms": [{"atom": "N246", "bonds_angstrom": {"H247": 1.021, "Si144": 1.755, "In28": 2.167, "In33": 2.188}, "bond_angles_degrees": [96.7, 105.2, 106.3, 108.8, 118.1, 119.2], "iao_charge": -0.96}, {"atom": "H247", "bonds_angstrom": {"N246": 1.021}, "iao_charge": 0.31}], "new_bonds_angstrom": {"In28–N246": 2.17, "In33–N246": 2.19, "Si144–N246": 1.76, "N246–H247": 1.02}, "largest_move_of_a_host_atom_angstrom": {"within 5 Å": 0.13, "beyond": 0.06}, "included_correction_for_periodic_images_eV": 0.0, "near_atoms_angstrom": {"H247": [0.3, -0.37, 0.17], "N246": [-0.3, 0.37, -0.17], "Si144": [-0.4, 1.57, 1.11], "In33": [0.88, 0.85, -1.95], "In28": [-2.25, -0.54, -0.42], "O195": [-0.64, 0.61, 2.39], "O186": [2.34, -0.91, -1.1], "O243": [0.87, 2.53, 1.19], "O207": [-1.9, -1.62], "O106": [0.22, -0.86], "Si153": [-1.1, -0.89, 2.8], "O184": [-1.69, 2.5, 0.86], "O79": [2.38, 2.01, -0.86], "Zn44": [1.2, -2.21, -2.03], "O185": [0.18, -1.75, 3.15], "O78": [-0.53, 2.26, -2.78], "O113": [-2.78, 0.05, -2.44], "O180": [-3.6, 0.84, 0.38], "O177": [2.57, -2.64, 0.78]}}], "hydrogen's_vibrations_in_r²SCAN": {"charge": "0", "stretches_with_only_that_bond's_atoms_moving_per_cm": [{"bond": "N246–H247", "length_angstrom": 1.024, "with_H": {"harmonic": 3396, "anharmonic_fundamental": 3247}, "with_D": {"harmonic": 2482, "anharmonic_fundamental": 2401}}]}, "higher_forms_with_the_passivant": {"charge 0": {"r²SCAN": [{"eV_higher": 0.74, "net_spin_moment_mu_B": 0, "new_bonds_angstrom": {"In28–N246": 2.07, "In33–N246": 2.05, "Si144–N246": 1.68, "O186–H247": 1.0}, "broken_bonds_angstrom": {"In33–O186": 3.08}}]}}, "charges_tried_and_not_held_with_the_passivant": {"HSE06": {"+6": "the charge or a change of bonds went elsewhere in the stack", "+3": "the charge or a change of bonds went elsewhere in the stack", "+1": "an electron lay in the stack's own empty states, wholly or in part"}, "r²SCAN": {"+6": "a hole lay in the stack's own filled states, wholly or in part", "+3": "a hole lay in the stack's own filled states, wholly or in part", "+1": "an electron lay in the stack's own empty states, wholly or in part"}}, "run_times": ["r²SCAN relaxation in our DFT code, 28 runs (244 to 246 atoms): 64 to 760 s each on 16 vCPUs (AMD EPYC, Intel Xeon, Intel Xeon Platinum 8259CL).", "search of the defect's forms with the learned potential PET-MAD, 4 runs (244 to 246 atoms): 226 to 461 s each on 16 vCPUs (AMD EPYC).", "r²SCAN single point with a search for lower states in our DFT code, 5 runs (244 to 246 atoms): 119 to 534 s each on 16 vCPUs (AMD EPYC, AMD EPYC 9755, Intel Xeon).", "r²SCAN rough single points on the proposed forms in our DFT code, 6 runs (244 to 246 atoms): 116 to 197 s each on 16 vCPUs (AMD EPYC, AMD EPYC 9755, Intel Xeon 6975P-C).", "relaxations with a learned potential, and not DFT, 8 runs (244 to 246 atoms): 5 to 16 s each on one shared H100.", "HSE06 relaxation in our DFT code, 2 runs (245 to 246 atoms): 477 to 499 s each on 16 vCPUs (AMD EPYC).", "HSE06 single point with a search for lower states in our DFT code, 4 runs (244 to 245 atoms): 36 to 60 s each on one H200.", "HSE06 relaxation in our DFT code, 3 runs (244 atoms): 25 to 33 s each on one H200.", "HSE06 single point with a search for lower states in our DFT code (246 atoms): 1,355 s on 32 vCPUs (AMD EPYC 9755).", "r²SCAN relaxation in our DFT code, 8 runs (245 to 246 atoms): 16 to 40 s each on one H100.", "r²SCAN single point with a search for lower states in our DFT code (246 atoms): 16 s on one H100.", "HSE06 relaxation in our DFT code, 5 runs (246 atoms): 21 to 119 s each on one H100.", "HSE06 single point with a search for lower states in our DFT code (246 atoms): 39 s on one H100.", "HISS single point with a search for lower states in our DFT code, 4 runs (244 to 245 atoms): 52 to 81 s each on one H200.", "TASK single point with a search for lower states in our DFT code, 4 runs (244 to 245 atoms): 170 to 334 s each on 16 vCPUs (AMD EPYC).", "HISS single point with a search for lower states in our DFT code (246 atoms): 54 s on one H100.", "HISS single point with a search for lower states in our DFT code (246 atoms): 741 s on 32 vCPUs (AMD EPYC).", "TASK single point with a search for lower states in our DFT code, 2 runs (246 atoms): 13 to 14 s each on one H100.", "r²SCAN displacements of hydrogen in our DFT code (246 atoms): 739 s on 16 vCPUs (Intel Xeon)."]}